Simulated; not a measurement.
{"formula": "AgInSeS", "space_group": "Cc", "property": "point defect", "of": {"defect": "Sn on In's site"}, "method": {"name": "DD-RSH-CAM supercell at one k-point, with the atoms held where r²SCAN+rVV10 left them after a search in PBEsol, and corrected for its size", "program": "VASP 6.6.1, with our DFT code for the band gap and the permittivities, and pydefect 0.10.1 for the correction", "known_error": "Seventeen donors' levels were 0.19 eV from measured ones on average, but the six deeper than 0.1 eV were 0.4 off and the worst 1.7."}, "notes": ["Charges from +1 to −1 were calculated, in a supercell of 48 atoms whose images lie 11.1 Å apart. There, at one mean-value k-point, away from Γ, VASP relaxed nine defect structures with PBEsol, and then, with r²SCAN+rVV10, the best at each charge that the defect held. A relaxation stops, often at its first step in the second functional, once it is predicted to gain under 4 meV more in the first or 8 meV in the second, and that gain is counted. One that runs out of steps may have up to 50 meV left. The size correction (after Kumagai and Oba) uses a static permittivity of 10.2 to 11.0 by axis.", "Only the nearest neighbours are listed, so longer bonds may be left out.", "The remaining notes are on the crystal's structure and ground state.", "r²SCAN+rVV10 puts Cu's and Ag's filled d levels too high, so such a compound's gap is typically 0.6 to 1.1 eV too narrow, and can close."], "caution": "Some of these results are doubtful; see the notes after them.", "structure": {"cell": {"a": 8.453, "b": 8.481, "c": 7.111, "beta": 126.01}, "sites": [["Ag", "4a", 0, 0.1519, 0], ["In", "4a", 0.0113, 0.3753, 0.504], ["Se", "4a", 0.1328, 0.1187, 0.746], ["S", "4a", 0.1329, 0.3884, 0.2602]], "relaxed_in": "r²SCAN+rVV10", "starting_structure": "a calculated one from the Open Quantum Materials Database"}, "values": {"host_band_gap_eV": 1.63, "stable_charges": [1, 0], "further_charges_may_be_stable": true, "transition_levels": [{"charges": "+1/0", "above_valence_band_eV": null, "below_conduction_band_eV": null}]}, "ground_state": {"method": "r²SCAN+rVV10", "program": "our DFT code", "energy_above_hull_meV_per_atom": 5, "magnetic_order": "none"}, "notes_on_the_results": {"notes": ["VASP then ran DD-RSH-CAM on three of the defect's structures and on the perfect cell, with the atoms held. Those are the states that were stable in r²SCAN or might become so, and the hybrid hasn't tested any other charge. The valence-band top is the perfect cell's highest level, moved by r²SCAN's step from its k-point to the true top, and the gap of 1.6 eV is DD-RSH-CAM's by our DFT code. DD-RSH-CAM's share of exact exchange falls from 100% at short range to 14% at long range, which is the inverse of the crystal's electronic permittivity, and is half way between at 0.4 Å.", "As the Fermi level rises through the gap, the defect's charge goes from +1 to 0. (+1/0) isn't settled: at a charge of 0, the search for a trapped electron found only one that has at most a quarter of its orbital on any one atom, and whose depth this method can't give. It isn't known whether the defect can turn negative.", "Counting from the valence-band top, the study from r²SCAN+rVV10's energies, in HSE06's gap of 1.2 eV, has (+1/0) not settled.", "At a charge of +1, it has 2 S at 2.44 Å and 2 Se at 2.55 Å, where In had 2 S at 2.49 Å and 2 Se at 2.59 Å.", "These further numbers aren't settled. By DD-RSH-CAM's own states, at +1, 0 and −1, (+1/0) lies 0.19 eV inside the conduction band."]}, "run_times": {"this_property": ["Our DFT code, r²SCAN DFPT permittivity and Born charges with their ground state (8 atoms, 200 k-points, further k-points of its own for the field's response): 95 s on 16 vCPUs (AMD EPYC).", "Our DFT code, RPA@r²SCAN dielectric matrix at one q-point with its ground state (8 atoms, 4 k-points, 860 empty bands, 150 eV screening cutoff): 26 s on 16 vCPUs (AMD EPYC).", "Our DFT code, DD-RSH-CAM single point (8 atoms, 75 k-points): 84 s on 16 vCPUs (AMD EPYC).", "Our DFT code, DD-RSH-CAM's screened stand-in single point with band energies (8 atoms, 75 k-points, bands at 1 k-point): 1.9 min on 16 vCPUs (AMD EPYC).", "Our DFT code, r²SCAN single point, 2 runs (8 atoms): 11 s (48 k-points) and 23 s (200 k-points) on 4 vCPUs (AMD EPYC).", "Our DFT code, r²SCAN single point with band energies (8 atoms, 120 k-points, bands at 172 k-points): 20 s on 16 vCPUs (AMD EPYC).", "Our DFT code, r²SCAN single point with band energies, 2 runs (8 atoms): 12 s (100 k-points, bands at 4 k-points) and 19 s (120 k-points, bands at 5 k-points) on 4 vCPUs (AMD EPYC).", "Our DFT code, HSE06 single point with band energies (8 atoms, 75 k-points, bands at 1 k-point): 78 s on 16 vCPUs (AMD EPYC).", "Our DFT code, r²SCAN DFPT Γ-point phonons, permittivity and Born charges with their ground state (8 atoms, 200 k-points, further k-points of its own for the field's response): 2.6 min on 16 vCPUs (AMD EPYC).", "pydefect, finite-size charge corrections, 15 runs: 2 to 3 s each on 4 vCPUs, summing to 37 s.", "Its runs, timed or not, include those on the perfect crystal, and the semilocal search for the defect's structures."]}}